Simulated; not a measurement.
{"formula": "SrCaN", "space_group": "P2_1/m", "property": "relaxed structure and formation energy", "method": {"name": "r²SCAN+rVV10", "program": "dft", "known_error": "On layered crystals in our tests, it missed measured formation enthalpies by 0.08 eV per atom and volumes by 1.9% on average. Its competing phases and elements may have used any of our builds. Put on one zero, their energies agreed within 0.13 meV per atom in nine of ten, but about one magnetic run in fifty ended in another state."}, "notes": ["A learned potential took the relaxation's first steps, and DFT finished it. No distortion of lower symmetry was looked for, except any that an order of spins or orbitals brings, so the crystal may be unstable against one.", "The hull is built from a list of measured and predicted phases of these elements, in the same method. Most of those were relaxed by a learned potential and then loosely by DFT, which in a few left the potential's cell as it was.", "The states at the Fermi level are averaged over about 0.1 eV.", "The formation energy is relative to fcc Sr (ferromagnetic in r²SCAN+rVV10, unlike the real metal; the moments lower that metal by about 8 meV per Sr atom), fcc Ca and N₂ molecules."], "values": {"formation_energy_eV_per_atom": -0.818, "energy_above_hull_meV_per_atom": 10, "cohesive_energy_eV_per_atom": 3.8, "band_gap_eV": 0.0, "states_at_fermi_level_per_eV_per_atom": 0.27, "unenhanced_sommerfeld_coefficient_mJ_per_K2_per_mol_of_atoms": 0.64, "density_g_per_cm3": 2.95, "volume_Å3_per_atom": 26.6, "magnetic_order": "none", "dimensions_of_bonding": 2, "is_polar": false, "nearest_neighbours_Å": {"Ca–N": 2.42, "Sr–N": 2.58}, "neighbours": {"Sr": "3 N (2 at 2.58 and 1 at 2.59 Å) [SrN₃, with angles of 91 and 95°]", "Ca": "3 N at 2.42 Å [CaN₃, with angles of 96 and 99°]", "N": "3 Ca at 2.42 Å and 3 Sr (2 at 2.58 and 1 at 2.59 Å) [NCa₃Sr₃ octahedron, angles 84 to 99°]"}, "shortest_distances_of_other_pairs_Å": {"Ca–Ca": 3.23, "Sr–Ca": 3.37, "Sr–Sr": 3.51}, "lowest_mixture_of_other_formulas": [{"formula": "Ca2N", "space_group": "R-3m", "share_of_atoms": 0.5, "formation_energy_eV_per_atom": -0.931, "structure_is_from": "the Materials Project"}, {"formula": "Sr2N", "space_group": "R-3m", "share_of_atoms": 0.5, "formation_energy_eV_per_atom": -0.724, "structure_is_from": "the Materials Project"}], "energy_above_that_mixture_meV_per_atom": 10}, "structure": {"cell": {"a": 6.412, "b": 3.695, "c": 7.203, "beta": 110.77}, "sites": [["Sr", "2e", 0.0004, 0.25, 0.293], ["Ca", "2e", 0.4881, 0.25, 0.6801], ["N", "2e", 0.7402, 0.25, 0.4982]], "relaxed_in": "r²SCAN+rVV10", "before_relaxation": {"source": "a calculated one from the Alexandria database", "space_group": "P2_1/m", "cell": {"a": 6.462, "b": 3.733, "c": 7.217, "beta": 110.59}, "sites": [["Sr", "2e", 0.0015, 0.25, 0.2919], ["Ca", "2e", 0.4873, 0.25, 0.6807], ["N", "2e", 0.7401, 0.25, 0.4982]]}}, "notes_on_the_results": {"notes": ["Through its 3 N, Sr shares edges with 2 Sr and 1 Ca, and corners with 2 Sr (Sr–N–Sr 91°) and 7 Ca. Through its 3 N, Ca shares edges with 1 Sr and 2 Ca, and corners with 7 Sr and 2 Ca (Ca–N–Ca 99°).", "The strongest bonds, judged by their lengths, form layers, and the shortest contact between those is Sr–Ca at 4.47 Å.", "Another structure of this formula, one from Alexandria in space group C2/m, lies 4 meV per atom below the crystal, which counts as a tie, and has nearly the same volume.", "No moments survive from a start with parallel spins.", "Its electrons could fill whole bands, but these overlap the next by at least 1.42 eV."]}, "run_times": {"relaxation_and_ground_state": ["The learned potential PET-MAD, first guess at the structure, which DFT may not use (6 atoms): 12 s on 4 vCPUs (AMD EPYC).", "r²SCAN+rVV10 single point, 3 runs (6 atoms): from 11 s (200 k-points, light settings) to 19 s (200 k-points, spin-polarised, light settings) on 4 vCPUs (AMD EPYC), summing to 47 s.", "r²SCAN+rVV10 relaxation, 2 runs (6 atoms): 11 s (240 k-points, 6 steps) and 14 s (560 k-points, 5 steps) on 16 vCPUs (AMD EPYC).", "r²SCAN+rVV10 single point with band energies (6 atoms, 270 k-points, bands at 382 k-points): 8 s on 16 vCPUs (AMD EPYC).", "Together these used 13 vCPU-minutes."]}}